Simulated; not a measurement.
{"formula": "Ge4Se9", "space_group": "Pca2_1", "property": "vacancy", "of": {"defect": "Se vacancy", "site": ["Se", "4a", 0.1093, 0.8286, 0.3295], "charge": 0}, "method": {"name": "r²SCAN+rVV10 supercell, relaxed in a fixed cell", "program": "dft", "known_error": "In 25 pure metals the vacancy's energy was 0.3 eV from the measured one on average and up to 1.1 eV off, and five vacancies other than O's in compounds with a gap were 0.2 to 1.1 eV too low; no alloy or metallic compound was checked, and of magnetic compounds only two oxides, whose O vacancies were 0.3 and 0.9 eV too high."}, "notes": ["It is in a supercell of 104 atoms that repeats every 14.0 Å.", "Only the neutral defect was calculated, though in a crystal with a gap a charged one may cost less.", "An element's sites are numbered in the order in which the structure lists them.", "The remaining notes are on the crystal's structure and ground state.", "The gap in r²SCAN+rVV10 is typically 20 to 30% too narrow, by our tests."], "caution": "Some of these results are doubtful; see the notes after them.", "values": {"formation_energy_with_its_atom_put_in_its_element_eV": 0.66, "the_same_with_no_atom_moved_eV": 2.13, "element_as": "trigonal Se (space group P3_121)", "change_of_net_moment_muB": 0.0}, "structure": {"cell": {"a": 17.842, "b": 7.03, "c": 12.094}, "sites": [["Ge", "4a", 0.0418, 0.1752, 0], ["Ge", "4a", 0.145, 0.6793, 0.498], ["Ge", "4a", 0.1691, 0.8101, 0.9217], ["Ge", "4a", 0.2261, 0.308, 0.934], ["Se", "4a", 0.0082, 0.329, 0.8312], ["Se", "4a", 0.0436, 0.8386, 0.9793], ["Se", "4a", 0.0525, 0.7569, 0.6317], ["Se", "4a", 0.1093, 0.8286, 0.3295], ["Se", "4a", 0.149, 0.2954, 0.0922], ["Se", "4a", 0.1466, 0.341, 0.4809], ["Se", "4a", 0.1774, 0.5366, 0.8083], ["Se", "4a", 0.2157, 0.0538, 0.8058], ["Se", "4a", 0.2432, 0.7878, 0.0811]], "relaxed_in": "r²SCAN+rVV10", "starting_structure": "a measured one from the Crystallography Open Database"}, "ground_state": {"method": "r²SCAN+rVV10", "program": "dft", "energy_above_hull_meV_per_atom": 6, "magnetic_order": "none"}, "notes_on_the_results": {"notes": ["Of the sites that DFT relaxed, the cheapest is Se4.", "Relaxing moves the nearest atoms: 1 Se by 0.89 Å inwards; 1 Ge by 0.15 Å outwards. The only distance that shortens by 0.4 Å or more, to under 3.6 Å, is Ge–Se, from 3.40 to 2.38 Å. One further Se atom moves by 0.6 Å.", "The crystal's gap in r²SCAN+rVV10 is 1.68 eV, and the vacancy leaves no level deep in it, and no free electrons or holes.", "A learned potential (PET-OMat) gave DFT its first guesses, and found no other low minimum by pushing the atoms around this vacancy. From the undistorted crystal, DFT reached the same energy. Also relaxed: Se1, at the same energy (its largest move is Se's 1.47 Å and its shortest new contact is Ge–Se at 2.38 Å); Se9, 0.37 eV higher (its largest move is Se's 0.98 Å and its shortest new contact is Ge–Ge at 2.56 Å); Se5 from its first guess, 0.58 eV higher (its largest move is Se's 0.80 Å and its shortest new contact is Ge–Ge at 2.57 Å); Se2, 0.65 eV higher; Se6, 0.69 eV higher; Se3, 0.83 eV higher; Se7 from its first guess, 0.87 eV higher; Se8 from its first guess, 0.89 eV higher; Se7 from a pushed guess, 1.09 eV higher; Se7 from another pushed guess, 1.18 eV higher; Se8 from a pushed guess, 1.21 eV higher; Se5 from a pushed guess, 1.25 eV higher.", "The crystal lies above a mixture that has elemental Se, so Se's chemical potential in it may be above the element's, which would raise the energy by as much."]}, "run_times": {"this_property": ["The learned potential PET-OMat, relaxations of a supercell with a vacancy (103 atoms, 9 defect positions): 12 min on 16 vCPUs (AMD EPYC).", "r²SCAN+rVV10 relaxation in a fixed cell, 23 runs (4 k-points): from 2.1 min (103 atoms, 6 steps) to 4.0 min (103 atoms, 12 steps) on 16 vCPUs (AMD EPYC), summing to 63 min.", "r²SCAN+rVV10 single point, 57 runs: from 22 s (52 atoms, 8 k-points) to 2.6 min (103 atoms, 4 k-points, spin-polarised) on 16 vCPUs (AMD EPYC), summing to 1.8 h.", "Together these used 49 vCPU-hours.", "Its runs, timed or not, include those on the perfect crystal, but not any shared ones behind its element's energy."]}}